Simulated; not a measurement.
{"formula": "YSc15Zr4", "space_group": "P4/mmm", "property": "magnetic ground state among collinear orders", "method": {"name": "r²SCAN", "program": "dft", "known_error": "On metals with no moment on V to Ni or in an f shell in our tests, it told rightly whether a magnet has a net moment or is an antiferromagnet in 4 of 7, gave moments to 7 of 18 that have no magnetic order, and made weak magnets' moments several times too large. Its competing phases and elements may have used any of our builds. Put on one zero, their energies agreed within 0.13 meV per atom in nine of ten, but about one magnetic run in fifty ended in another state."}, "notes": ["The moments are spins alone, and a site's is that within a sphere whose radius is about 0.4 of its atom's shortest bond.", "A label such as Sc2 counts that element's sites, in the structure's order.", "r²SCAN can give a metal moments that are too large, or that the real one lacks, and can choose the wrong order."], "caution": "Some of these results are doubtful; see the notes after them.", "values": {"magnetic_order": "antiferromagnetic", "kind_of_order_is_decided_in_this_method": false, "net_moment_μB_per_formula_unit": 0.0, "site_moments_μB": {"Sc2": [0.55, -0.55], "Sc3": [0.07, -0.07], "Sc5": [0.28, -0.28], "Sc6": [0.49, -0.49], "Zr1": [0.18, -0.18], "Zr2": [0.04, -0.04]}, "list_of_orders": [{"order": "the ground state's order (spins opposed in all of the Sc5–Sc6 pairs at 4.44 Å and all of the Sc2–Sc6 pairs at 4.45 Å)", "energy_meV_per_magnetic_atom": -6.4}, {"order": "spins opposed in all of the Sc5–Y pairs at 3.40 Å, all of the Sc5–Sc6 pairs at 4.44 Å and all of the Sc2–Sc6 pairs at 4.45 Å (0.2 μB on Y)", "energy_meV_per_magnetic_atom": -6.1}, {"order": "spins opposed in all of the Sc5–Y pairs at 3.40 Å and all of the Sc2–Sc6 pairs at 4.45 Å (0.2 μB on Y and 0.2 to 0.5 μB on only 7/11 of the Sc)", "energy_meV_per_magnetic_atom": -2.5}, {"order": "parallel spins (0.2 μB on Y and 0.2 to 0.5 μB on only 7/11 of the Sc)", "energy_meV_per_magnetic_atom": 0}]}, "structure": {"cell": {"a": 4.686, "c": 22.72}, "sites": [["Y", "1a", 0, 0, 0], ["Sc", "1c", 0.5, 0.5, 0], ["Sc", "2e", 0, 0.5, 0.5], ["Sc", "2h", 0.5, 0.5, 0.2052], ["Sc", "2h", 0.5, 0.5, 0.4019], ["Sc", "4i", 0, 0.5, 0.1099], ["Sc", "4i", 0, 0.5, 0.3049], ["Zr", "2g", 0, 0, 0.2047], ["Zr", "2g", 0, 0, 0.4022]], "relaxed_in": "r²SCAN", "starting_structure": "a calculated one from the Alexandria database"}, "ground_state": {"method": "r²SCAN", "program": "dft", "energy_above_hull_meV_per_atom": 81}, "notes_on_the_results": {"notes": ["By their coarse meshes of k-points, the list's energies can be several meV off.", "The magnetic order is undecided, since the lowest states are too close to rank with confidence. One of them has a net moment of 2.0 μB per formula unit, and the values are for another. Spins are parallel out to 3.31 Å, and opposed in all of the Sc5–Sc6 pairs at 4.43 Å and in all of the Sc2–Sc6 pairs at 4.43 Å. The spins form alternating (001) layers, 4.4 to 5.0 Å apart.", "This is the lowest state found from ten collinear starts. The list's distances and energies, per magnetic atom, are from rougher runs with fewer k-points, on the structure relaxed from parallel spins. With the two compared states relaxed and with the full k-points, this state lies 7.1 meV per magnetic atom below parallel spins. The list leaves out further states, from −1.2 up. The atoms that count as magnetic here are 2/3 of the Sc."]}}